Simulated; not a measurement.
{"formula": "Ca2YAgS4", "space_group": "P2/m", "property": "electronic permittivity and Born charges", "method": {"name": "HSE06 perturbation theory, with the ions held, on the structure from r²SCAN", "program": "dft", "known_error": "In our tests of HSE06 on 19 crystals without moments, the electronic permittivity was typically 2% from the measured one, and at worst 35% too low."}, "notes": ["The indices and the reflectance, at normal incidence, hold well below the gap and above the vibrations, and the polarisability is by Clausius and Mossotti's relation. A single permittivity is a mean over directions, and the single index and the reflectance follow from the mean electronic permittivity. The principal indices are listed lowest first, and the birefringence is their spread.", "Tensors have x along a and y in the plane of a and b, and a Born tensor is that of the atom at its site's listed position, with a row for each direction of the field. An element's sites are numbered in the structure's order.", "The structure's stability wasn't tested in HSE06.", "The remaining notes are on the crystal's structure and ground state.", "r²SCAN puts Cu's and Ag's filled d levels too high, so such a compound's gap is typically 0.6 to 1.1 eV too narrow, and can close."], "caution": "Some of these results are doubtful; see the notes after them.", "values": {"electronic_permittivity": 5.33, "refractive_index": 2.31, "principal_refractive_indices": [2.282, 2.314, 2.327], "birefringence": 0.045, "reflectance_below_the_gap": 0.156, "electronic_polarisability_Å3_per_formula_unit": 25.1, "electronic_permittivity_tensor": [[5.32, 0, -0.1], [0, 5.35, 0], [-0.1, 0, 5.3]], "born_charges_e": [{"site": "Ag", "mean": 1.35, "tensor": [[1.08, 0, 0.02], [0, 1.48, 0], [0.05, 0, 1.48]]}, {"site": "Ca1", "mean": 2.63, "tensor": [[2.81, 0, -0.01], [0, 2.33, 0], [-0.02, 0, 2.76]]}, {"site": "Ca2", "mean": 2.24, "tensor": [[2.53, 0, 0.25], [0, 2.29, 0], [0.2, 0, 1.91]]}, {"site": "Y", "mean": 3.77, "tensor": [[3.78, 0, -0.44], [0, 4.02, 0], [-0.47, 0, 3.5]]}, {"site": "S1", "mean": -2.49, "tensor": [[-2.26, 0, -0.31], [0, -2.83, 0], [-0.33, 0, -2.39]]}, {"site": "S2", "mean": -2.5, "tensor": [[-2.84, 0, 0.4], [0, -2.23, 0], [0.45, 0, -2.44]]}]}, "structure": {"cell": {"a": 6.87, "b": 4.003, "c": 6.863, "beta": 109.38}, "sites": [["Ag", "1a", 0, 0, 0], ["Ca", "1e", 0.5, 0.5, 0], ["Ca", "1g", 0.5, 0, 0.5], ["Y", "1f", 0, 0.5, 0.5], ["S", "2m", 0.2446, 0, 0.7402], ["S", "2n", 0.2463, 0.5, 0.2568]], "relaxed_in": "r²SCAN", "starting_structure": "a calculated one from the Alexandria database"}, "ground_state": {"method": "r²SCAN", "program": "dft", "energy_above_hull_meV_per_atom": 47, "magnetic_order": "none"}, "notes_on_the_results": {"notes": ["Those differ slightly, which adds to the error of any difference between the runs, and can by itself fail a check.", "The field's k-mesh was a little too coarse. So HSE06's response is corrected by two thirds of the change that r²SCAN shows from that mesh to a converged one, since HSE06's electronic permittivity changed by about that share in our tests. Uncorrected, the mean electronic permittivity is 5.24.", "Where the gap without exact exchange is narrow or closed, as it is here, HSE06's electronic permittivity can be far off."]}, "run_times": {"this_property": ["HSE06 single point (8 atoms, 32 k-points): 9 s on 16 vCPUs (AMD EPYC).", "HSE06 DFPT permittivity and Born charges with their ground state (8 atoms, 32 k-points): 6.3 min on 16 vCPUs (AMD EPYC).", "r²SCAN DFPT permittivity and Born charges with their ground state (8 atoms, 32 k-points): 44 s on 4 vCPUs (AMD EPYC).", "r²SCAN DFPT permittivity and Born charges with their ground state (8 atoms, 80 k-points, further k-points of its own for the field's response): 21 s on 16 vCPUs (AMD EPYC).", "Together these used 1.9 vCPU-hours."]}}